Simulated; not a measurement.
{"series": "Core levels after adsorption of ammonia and the primary amines, RNH2, on α-cristobalite SiO₂(101) with 2.4 OSiMe₃ and 2.4 OH per nm²", "what_changes": "the group R", "about": "These values are gathered from the members' own records, and the series may have further members that aren't given here. A pair of members is compared in the methods that have both. The methods disagree on it if two put it in opposite orders, each by more than any stated margin, and it's otherwise too close to tell if one is within that margin. Signs are counted likewise. A percentage is null where the mean size is within the margin. Agreement between methods doesn't show that they're right.", "quantities": [{"quantity": "N 1s binding energy from the clean face's vacuum level, in eV", "methods_and_checks": ["Plane-wave PAW DFT in VASP 6.6.1, as the difference of total energies with and without a core hole, corrected on a surface for the hole's periodic images. Each functional takes the same structure, which r²SCAN+rVV10 in our DFT code relaxed, mostly from a learned potential's proposal. Each element's binding energies are tied to one measured line, so the functionals' agreement on their size shows little, and it's their changes between members that test them. The runs have a frozen core, and on our test molecules r²SCAN's 2p shifts of Al, Si, P and S were on average 6 to 7% larger than all-electron PySCF's, by up to 0.6 eV, and some metals' were off by as large a share or more. A small shift whose initial- and final-state parts nearly cancel can be off by a larger one. A member with unlike atoms of an element gives the sort that its note names. Unless the quantity names an element, that atom can be of another element from one member to the next, as the one that binds comes first. Outside metals each face has its own zero, its vacuum level, so a change of binding energy between faces includes that of their potentials, and spectra wouldn't show it as it stands. Members can differ in their site and coverage, and their own records have the known errors."], "members": [{"member": "NH3", "note": "1s of N in NH3 (which has no bond to the surface), bonded to 3 H; its sort is unchecked against measurements", "r²SCAN": 404.46, "HSE06": 404.47, "PBEsol": 404.39}, {"member": "BuNH2", "note": "1s of N in BuNH2 (which has no bond to the surface), bonded to 2 H and C; its sort is unchecked against measurements", "r²SCAN": 404.12, "HSE06": 404.13, "PBEsol": 404.12}, {"member": "aniline", "note": "1s of N in aniline (which has no bond to the surface), bonded to 2 H and C; its sort is unchecked against measurements", "r²SCAN": 403.94, "HSE06": 403.94, "PBEsol": 403.92}], "agreement": {"margin": 0.1, "all methods": {"on_each_member's_sign": {"agree": 3, "disagree": 0}, "on_each_pair's_order": {"agree": 3, "disagree": 0}}, "HSE06 against r²SCAN": {"on_each_member's_sign": {"agree": 3, "disagree": 0}, "on_each_pair's_order": {"agree": 3, "disagree": 0}, "mean_difference": 0.00667, "mean_absolute_difference_as_percent_of_the_mean_size": 0.0, "mean_absolute_difference_in_changes_between_members_as_percent_of_their_mean_size": 1.9}, "PBEsol against r²SCAN": {"on_each_member's_sign": {"agree": 3, "disagree": 0}, "on_each_pair's_order": {"agree": 3, "disagree": 0}, "mean_difference": -0.03, "mean_absolute_difference_as_percent_of_the_mean_size": 0.0, "mean_absolute_difference_in_changes_between_members_as_percent_of_their_mean_size": 13.5}}}, {"quantity": "shift of the named atom's line from the free molecule's, in eV", "methods_and_checks": ["Plane-wave PAW DFT in VASP 6.6.1, as the difference of total energies with and without a core hole, corrected on a surface for the hole's periodic images. Each functional takes the same structure, which r²SCAN+rVV10 in our DFT code relaxed, mostly from a learned potential's proposal. Each element's binding energies are tied to one measured line, so the functionals' agreement on their size shows little, and it's their changes between members that test them. The runs have a frozen core, and on our test molecules r²SCAN's 2p shifts of Al, Si, P and S were on average 6 to 7% larger than all-electron PySCF's, by up to 0.6 eV, and some metals' were off by as large a share or more. A small shift whose initial- and final-state parts nearly cancel can be off by a larger one. A member with unlike atoms of an element gives the sort that its note names. Unless the quantity names an element, that atom can be of another element from one member to the next, as the one that binds comes first. Outside metals each face has its own zero, its vacuum level, so a change of binding energy between faces includes that of their potentials, and spectra wouldn't show it as it stands. Members can differ in their site and coverage, and their own records have the known errors."], "members": [{"member": "NH3", "note": "1s of N in NH3 (which has no bond to the surface), bonded to 3 H; counted from free NH3's N bonded to 3 H; its sort is unchecked against measurements", "r²SCAN": -1.06, "HSE06": -1.05, "PBEsol": -1.13}, {"member": "BuNH2", "note": "1s of N in BuNH2 (which has no bond to the surface), bonded to 2 H and C; counted from free BuNH2's N bonded to 2 H and C; its sort is unchecked against measurements", "r²SCAN": -0.63, "HSE06": -0.65, "PBEsol": -0.68}, {"member": "aniline", "note": "1s of N in aniline (which has no bond to the surface), bonded to 2 H and C; counted from free aniline's N bonded to 2 H and C; its sort is unchecked against measurements", "r²SCAN": -1.35, "HSE06": -1.33, "PBEsol": -1.39}], "agreement": {"margin": 0.1, "all methods": {"on_each_member's_sign": {"agree": 3, "disagree": 0}, "on_each_pair's_order": {"agree": 3, "disagree": 0}}, "HSE06 against r²SCAN": {"on_each_member's_sign": {"agree": 3, "disagree": 0}, "on_each_pair's_order": {"agree": 3, "disagree": 0}, "mean_difference": 0.00333, "mean_absolute_difference_as_percent_of_the_mean_size": 1.6, "mean_absolute_difference_in_changes_between_members_as_percent_of_their_mean_size": 5.6}, "PBEsol against r²SCAN": {"on_each_member's_sign": {"agree": 3, "disagree": 0}, "on_each_pair's_order": {"agree": 3, "disagree": 0}, "mean_difference": -0.0533, "mean_absolute_difference_as_percent_of_the_mean_size": 5.3, "mean_absolute_difference_in_changes_between_members_as_percent_of_their_mean_size": 4.2}}}, {"quantity": "C 1s binding energy from the clean face's vacuum level, in eV", "methods_and_checks": ["Plane-wave PAW DFT in VASP 6.6.1, as the difference of total energies with and without a core hole, corrected on a surface for the hole's periodic images. Each functional takes the same structure, which r²SCAN+rVV10 in our DFT code relaxed, mostly from a learned potential's proposal. Each element's binding energies are tied to one measured line, so the functionals' agreement on their size shows little, and it's their changes between members that test them. The runs have a frozen core, and on our test molecules r²SCAN's 2p shifts of Al, Si, P and S were on average 6 to 7% larger than all-electron PySCF's, by up to 0.6 eV, and some metals' were off by as large a share or more. A small shift whose initial- and final-state parts nearly cancel can be off by a larger one. A member with unlike atoms of an element gives the sort that its note names. Unless the quantity names an element, that atom can be of another element from one member to the next, as the one that binds comes first. Outside metals each face has its own zero, its vacuum level, so a change of binding energy between faces includes that of their potentials, and spectra wouldn't show it as it stands. Members can differ in their site and coverage, and their own records have the known errors."], "members": [{"member": "BuNH2", "note": "1s of C in BuNH2 (which has no bond to the surface), bonded to 2 H, N and C; its sort is unchecked against measurements", "r²SCAN": 290.52, "HSE06": 290.55, "PBEsol": 290.51}, {"member": "aniline", "note": "1s of C in aniline (which has no bond to the surface), bonded to 2 C and N; its sort is unchecked against measurements", "r²SCAN": 290.38, "HSE06": 290.44, "PBEsol": 290.41}], "agreement": {"margin": 0.1, "all methods": {"on_each_member's_sign": {"agree": 2, "disagree": 0}, "on_each_pair's_order": {"agree": 0, "disagree": 0, "too_close_to_tell": 1}}, "HSE06 against r²SCAN": {"on_each_member's_sign": {"agree": 2, "disagree": 0}, "on_each_pair's_order": {"agree": 1, "disagree": 0}, "mean_difference": 0.045, "mean_absolute_difference_as_percent_of_the_mean_size": 0.0, "mean_absolute_difference_in_changes_between_members_as_percent_of_their_mean_size": 21.4}, "PBEsol against r²SCAN": {"on_each_member's_sign": {"agree": 2, "disagree": 0}, "on_each_pair's_order": {"agree": 0, "disagree": 0, "too_close_to_tell": 1}, "mean_difference": 0.01, "mean_absolute_difference_as_percent_of_the_mean_size": 0.0, "mean_absolute_difference_in_changes_between_members_as_percent_of_their_mean_size": 28.6}}}]}